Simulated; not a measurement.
{"formula": "C7H8O2", "space_group": "P2_1/c", "property": "relaxed structure and formation energy", "method": {"name": "r²SCAN+rVV10", "program": "dft", "known_error": "On molecular and organic crystals with hydrogen in our tests, none with a Hubbard U, it put 14 formation energies 0.1 eV per atom below their measured enthalpies, and made volumes 5% too small, on average. Its competing phases and elements may have used any of our builds. Put on one zero, their energies agreed within 0.13 meV per atom in nine of ten, but about one magnetic run in fifty ended in another state."}, "notes": ["The hull is built from a list of measured and predicted phases of these elements, in the same method. Most of those were relaxed by a learned potential and then loosely by DFT, which in a few left the potential's cell as it was.", "The formation energy leaves out zero-point energy, which matters with so much hydrogen.", "The cohesive energy is relative to free atoms, and not to free molecules.", "An organic compound can lie far above the hull and still keep, since its bonds change only over high barriers.", "The groups are judged by their atoms' distances, and leave out bonds to metals.", "A label such as C1 counts that element's sites, in the structure's order.", "The formation energy is relative to graphite, H₂ molecules and O₂ molecules.", "Our list of phases has no other structure of this formula, so none was compared.", "In a crystal of molecules, the gap in r²SCAN+rVV10 was typically 35 to 45% narrower than by G₀W₀ in our tests."], "structure": {"cell": {"a": 9.802, "b": 8.08, "c": 7.479, "beta": 108.11}, "sites": [["C", "4e", 0.0655, 0.0359, 0.2642], ["C", "4e", 0.1591, 0.5976, 0.7281], ["C", "4e", 0.2323, 0.2513, 0.2397], ["C", "4e", 0.2722, 0.6812, 0.892], ["C", "4e", 0.3111, 0.5451, 0.7871], ["C", "4e", 0.3494, 0.1308, 0.3221], ["C", "4e", 0.4062, 0.0245, 0.1885], ["H", "4e", 0.0483, 0.5171, 0.3067], ["H", "4e", 0.083, 0.0539, 0.4142], ["H", "4e", 0.1168, 0.6702, 0.6009], ["H", "4e", 0.2701, 0.6552, 0.0332], ["H", "4e", 0.3008, 0.6935, 0.3658], ["H", "4e", 0.3626, 0.0462, 0.0384], ["H", "4e", 0.4299, 0.1726, 0.4496], ["H", "4e", 0.5201, -0.0033, 0.2401], ["O", "4e", 0.0966, 0.1965, 0.1895], ["O", "4e", 0.253, 0.103, 0.7138]], "relaxed_in": "r²SCAN+rVV10", "before_relaxation": {"source": "a measured one from the Crystallography Open Database", "space_group": "P2_1/c", "cell": {"a": 9.953, "b": 8.183, "c": 7.813, "beta": 108.61}, "sites": [["C", "4e", 0.0694, 0.0349, 0.267], ["C", "4e", 0.1581, 0.5974, 0.7253], ["C", "4e", 0.2331, 0.2471, 0.2401], ["C", "4e", 0.2712, 0.6846, 0.8804], ["C", "4e", 0.3088, 0.5474, 0.7811], ["C", "4e", 0.3493, 0.126, 0.3189], ["C", "4e", 0.403, 0.0227, 0.1871], ["H", "4e", 0.0316, 0.523, 0.295], ["H", "4e", 0.089, 0.052, 0.391], ["H", "4e", 0.116, 0.659, 0.616], ["H", "4e", 0.27, 0.658, 0.006], ["H", "4e", 0.288, 0.703, 0.35], ["H", "4e", 0.368, 0.044, 0.064], ["H", "4e", 0.431, 0.165, 0.434], ["H", "4e", 0.495, 0.001, 0.221], ["O", "4e", 0.0985, 0.1946, 0.1948], ["O", "4e", 0.254, 0.1098, 0.7144]]}}, "values": {"formation_energy_eV_per_atom": -0.158, "energy_above_hull_meV_per_atom": 294, "cohesive_energy_eV_per_atom": 4.77, "band_gap_eV": 4.89, "gap_is_direct": true, "least_direct_gap_eV": 4.89, "density_g_per_cm3": 1.46, "volume_Å3_per_atom": 8.28, "magnetic_order": "none", "covalent_groups_of_non_metals_per_formula_unit": {"C7H8O2": 1}, "dimensions_of_bonding": 0, "is_polar": false, "nearest_neighbours_Å": {"C–H": 1.08, "C–O": 1.22, "C–C": 1.47}, "neighbours": {"C1": "2 H at 1.09 Å (109° apart), 1 O at 1.48 Å and 1 C at 1.49 Å (O–C–C 111°)", "C2 and C6": "1 H at 1.08 to 1.09 Å and 3 C at 1.47 to 1.55 Å", "C3": "2 O at 1.22 and 1.34 Å (118° apart) and 1 C at 1.49 Å", "C4 and C7": "2 H at 1.08 to 1.09 Å (116° apart) and 2 C at 1.47 to 1.55 Å (C–C–C 58 to 59°)", "C5": "4 C (3 at 1.47 and 1 at 1.48 Å)", "H1, H2, H3, H4, H5, H6, H7 and H8": "1 C at 1.08 to 1.09 Å", "O1": "2 C at 1.34 and 1.48 Å (119° apart)", "O2": "1 C at 1.22 Å"}, "lowest_mixture_of_other_formulas": [{"formula": "H2O", "space_group": "R-3", "share_of_atoms": 0.353, "formation_energy_eV_per_atom": -1.067, "structure_is_from": "the Materials Project"}, {"formula": "C", "share_of_atoms": 0.353}, {"formula": "CH4", "space_group": "I-43m", "share_of_atoms": 0.294, "formation_energy_eV_per_atom": -0.258, "structure_is_from": "the Materials Project"}], "energy_above_that_mixture_meV_per_atom": 294}, "measured": ["Measured at 110 K: a = 9.953 Å, b = 8.183 Å, c = 7.813 Å and β = 108.61° (Yufit et al., Acta Crystallographica B, 2002; COD 2103303). The relaxed volume is 6.6% smaller. In the measured cell, the relaxed fractional coordinates put every atom but H within 0.10 Å of its measured place, and every H within 0.25 Å. A measured place of H is often rough, above all where it was found with X-rays, which hardly see H and put it too near the atom that it is bonded to."], "notes_on_the_results": {"notes": ["DFT reaches this structure both by itself and after a learned potential has taken the relaxation's first steps. No distortion of lower symmetry was looked for, except any that an order of spins or orbitals brings, so the crystal may be unstable against one.", "Its volume ends 7% smaller than in the measured structure from which it began. The calculation leaves out thermal and zero-point expansion.", "The strongest bonds, judged by their lengths, form separate C₇H₈O₂ groups, and the shortest contact between those is H–H at 2.23 Å. Between atoms other than H it is C–O at 3.22 Å.", "No moments survive from a start with parallel spins.", "The band gap is direct, at the zone-boundary point k = (0.5, 0, 0). Here k is in the reciprocal axes of the conventional cell."]}, "run_times": {"relaxation_and_ground_state": ["The learned potential PET-MAD, first guess at the structure, which DFT may not use (68 atoms): 36 s on 4 vCPUs (AMD EPYC).", "r²SCAN+rVV10 single point, 2 runs (68 atoms, 3×3×3 k-mesh, spin-polarised): 15 to 30 s each on 16 vCPUs (Intel Xeon).", "r²SCAN+rVV10 relaxation, 4 runs (68 atoms): from 10 s (3×3×3 k-mesh, 2 steps) to 38 s (3×3×3 k-mesh, 14 steps) on 16 vCPUs (Intel Xeon), summing to 1.7 min.", "r²SCAN+rVV10 single point with band energies, 3 runs (68 atoms, 3×3×3 k-mesh): from 18 s (bands at 9 k-points) to 48 s (bands at 56 k-points) on 16 vCPUs (Intel Xeon), summing to 99 s.", "Together these used 68 vCPU-minutes."]}}